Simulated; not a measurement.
{"formula": "KSr3(CO3)4", "space_group": "R32", "property": "orbital make-up of the electronic states", "method": {"name": "r²SCAN, with Löwdin's projections of the states", "program": "our DFT code", "known_error": "In our tests on 61 crystals, our DFT code and VASP agreed within 0.05 eV on a centre and 1 point on a share nine times in ten, but another choice of orbitals often changes a share by 10 to 60% of itself, and typically moves a centre by 0.1 eV, or by 0.3 for an early metal's d and 0.7 for a metal's p."}, "notes": ["Our DFT code projects the states on free atoms' orbitals, made orthogonal by Löwdin's method, and our own script averages over energy, so counts and shares are approximate.", "A shell's centre is the mean energy of the middle 80% of its filled states, over all its element's atoms, and its marks are the means around their 10% and 90% points. Its count includes its share of the bonds, so a formally empty shell has one too.", "What a shell has below the lowest energy that is counted, as in the 2s bands of N, O and F, is left out, so its count can be short.", "Energies are from the Fermi level, and states are counted down to −12 eV, or −17 for K 3p. A shell may have gaps between its marks, so its centre is a mean and needn't be a level. Weight in a distant band can pull a mark far out, and the centre too.", "Densities of states are of both spins, and are converged to about 5%, except beside narrow peaks and in dips. Those at the Fermi level are averaged over about 0.1 eV, so beside a steep edge they take in its tail.", "The empty d shell of K isn't projected on, though those of Ca, Sr and Ba are. So the other atoms' figures take in part of that weight, and can read up to about a fifth higher than they would beside one of those three.", "The rest of the states lies in shells that aren't named, such as most elements' outer s, or in no orbital, as between the atoms. Most metals' empty p shells aren't projected on, so their neighbours' counts and shares take in part of that weight.", "The empty d shell of Sr is projected on for the shares, and not for the counts.", "The d shell of Sr is wide enough to take in part of the neighbours' states, so its weight at the Fermi level can be too high.", "The remaining notes are on the crystal's structure and ground state.", "Without a U, r²SCAN can turn an insulating oxide or halide with moments into a metal.", "r²SCAN can give a metal moments that are too large, or that the real one lacks, and can choose the wrong order."], "caution": "The crystal's structure or ground state is in some doubt; see the notes after the results.", "structure": {"cell": {"a": 10.604, "c": 9.478}, "sites": [["K", "3a", 0, 0, 0], ["Sr", "9d", 0.5259, 0, 0], ["C", "3b", 0, 0, 0.5], ["C", "9e", 0.4762, 0, 0.5], ["O", "9e", 0.5976, 0, 0.5], ["O", "9e", 0.8786, 0, 0.5], ["O", "18f", 0.0238, 0.2138, 0.816]], "relaxed_in": "r²SCAN", "starting_structure": "a calculated one from the Alexandria database"}, "values": {"filled_shells": {"K 3p": {"electrons_per_atom": 6.0, "centre_eV": -11.49, "lower_mark_eV": -11.5, "upper_mark_eV": -11.4}, "C 2p": {"electrons_per_atom": 1.3, "centre_eV": -5.86, "lower_mark_eV": -6.2, "upper_mark_eV": -5.5}, "O 2p": {"electrons_per_atom": 4.8, "centre_eV": -3.07, "lower_mark_eV": -6.8, "upper_mark_eV": -0.7}}, "states_at_the_fermi_level_per_eV_per_atom": 0.62, "mean_states_per_eV_per_atom_in_ranges_from_the_fermi_level": {"−1.5 to 0 eV": 0.4, "−0.3 to 0 eV": 0.65, "0 to 0.3 eV": 0.17, "0 to 1.5 eV": 0.033}, "shares_at_the_fermi_level_percent": {"O 2p": 97, "Sr 4d": 2, "the rest": 1}, "states_at_the_fermi_level_per_eV_per_atom_of_its_element": {"Sr 4d": 0.063, "C 2p": 0.002, "O 2p": 1.01}}, "ground_state": {"method": "r²SCAN", "program": "our DFT code", "energy_above_hull_meV_per_atom": 83, "magnetic_order": "ferromagnetic", "kind_of_order_is_decided_in_this_method": false}, "notes_on_the_results": {"notes": ["Within 1.5 eV of the Fermi level the density of states, per eV and atom and averaged over about 0.1 eV, is highest (1.37) at the lower end of that range. Within 1.5 eV of the Fermi level it is lowest (0.000) at the upper end of that range.", "The remaining notes are on the crystal's structure and ground state.", "The magnetic order is undecided, since a rougher run with opposed spins, which are slight within the atomic spheres, ended near or below parallel spins and wasn't followed up.", "The ground state's Fermi level lies less than 0.1 eV below a gap of about 5.1 eV, with 1 hole between them for every 20 atoms. A functional without exact exchange, or a high symmetry, can spread out a carrier that the real crystal traps."]}, "run_times": {"this_property": ["Our DFT code, r²SCAN single point with density of states, 2 runs (20 atoms, 6×6×6 k-mesh, 10×10×10 k-mesh for the density of states, spin-polarised): 1.7 to 3.4 min each on 16 vCPUs (Intel Xeon).", "Of these, the runs added for the analysis of the shells (methods run: r²SCAN) used 27 vCPU-minutes.", "Of these, the runs added for the analysis of the Fermi level (methods run: r²SCAN) used 54 vCPU-minutes.", "A calculation may also rest on runs that weren't added for it."]}}